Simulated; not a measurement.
{"formula": "BaNiPtIn2", "space_group": "P4/nmm", "property": "Bader charges", "method": {"name": "r²SCAN, with Bader's analysis of the density", "program": "our DFT code", "known_error": "In our tests on over 100 crystals, our DFT code's and VASP's mean charges of an element differed by 0.01 e in the median, and by about 0.3 e at most, in perchlorates, where our DFT code's match a calculation with all the electrons."}, "notes": ["Sites are numbered by element in the order of the structure's list, and are given only where an element's atoms differ by 0.05 e or more.", "A Bader charge is not an oxidation state: in a salt it's usually smaller, and in an alloy it also counts how the atoms share the space.", "Our own script averages the atoms' charges, and gives any maximum of the density on a bond between two like atoms of a non-metal or metalloid to those atoms.", "Electrons between the atoms, as in an electride, count as an atom's unless the density has a maximum there.", "The values leave out spin–orbit coupling."], "values": {"mean_charges_e": {"Ba": 1.28, "Ni": -0.5, "Pt": -1.35, "In": 0.28}, "charges_of_unlike_sites_e": {"In1": 0.51, "In2": 0.06}, "mean_basin_volumes_Å3": {"Ba": 26.0, "Ni": 18.6, "Pt": 29.5, "In": 21.6}}, "structure": {"origin_choice": 2, "cell": {"a": 4.675, "c": 10.732}, "sites": [["Ba", "2c", 0.25, 0.25, 0.2354], ["Ni", "2a", 0.75, 0.25, 0], ["Pt", "2c", 0.25, 0.25, 0.6369], ["In", "2b", 0.75, 0.25, 0.5], ["In", "2c", 0.25, 0.25, 0.8966]], "relaxed_in": "r²SCAN", "starting_structure": "a calculated one from the Open Quantum Materials Database"}, "ground_state": {"method": "r²SCAN", "program": "our DFT code", "energy_above_hull_meV_per_atom": 99, "magnetic_order": "none"}, "run_times": {"this_property": ["Our DFT code, r²SCAN single point with Bader charges (10 atoms, 384 k-points): 38 s on 4 vCPUs (AMD EPYC)."]}}